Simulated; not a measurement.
{"material": "amorphous Zn₅₉Sn₄₁ oxide", "family": "amorphous oxide semiconductors", "design": {"base": "Sn", "second": "Zn", "second_percent": 59, "third": null, "third_percent": 0, "fourth": null, "fourth_percent": 0}, "nominal_atomic_percent": {"O": 58.51, "Sn": 17.01, "Zn": 24.48}, "method": "One cell of this glass, which learned potentials quenched from the melt and DFT then relaxed. One cell's values scatter about the glass's. Springs kept the hot anions from pairing. So fast a quench leaves more disorder than a real glass has, and the composition may really crystallise or unmix. VASP then calculated the cells in r²SCAN+rVV10 at one k-point, without spin. A cell counts as relaxed if no force is over 0.15 eV/Å. A learned potential proposes how the ions follow a strain or a field, and directions in which it slides are pinned. That can leave one cell's modulus a fifth too high. The moduli are Voigt's averages, an upper bound. Neighbours are counted within 1.32 times the cation's usual distance to its three nearest anions, and their means are over the cations. The mean bond length averages each kind of bond's median. The formation energy is from the elements' crystals and molecules, whose runs had their own cutoff and k-meshes, with no correction. The electrons' responses are plain r²SCAN's. ε∞ is from our DFT code, by perturbation theory on a 3×3×3 mesh, with the cells as VASP had relaxed them. The ions' part of κ is VASP's, with Born charges from a finite field at one k-point. The spectrum is VASP's, of independent electrons on a 3×3×3 mesh, with the empty bands raised by HSE06's shift. Tauc's line is fitted where α is 30,000 to 200,000 per cm, and no gap is given where it ends well below the cells' lowest transitions. The index is at 633 nm, from our DFT code's ε∞, with that spectrum's dispersion.", "check_against_measurements": {"summary": "Against measurements on dense films and bulk glasses of oxides and oxynitrides, this method's mean error, and its root-mean-square error in a change, were: density 1% low and 5% (45 cases); Young's modulus 18% low and 21% (29 cases); index 1% high and 3% (34 cases); dielectric constant κ 3% low and 37% (76 cases); Tauc gap 13% low and 23% (31 cases, and 1 with no value). Over amorphous materials of all sorts, they were 1% high and 2% for 50 bond lengths, and 1% high and 13% for 53 coordination numbers. No formation energy or thermal conductivity was compared. Those cases had ε∞ from VASP's finite field at one k-point, so the index and κ with our DFT code's ε∞ haven't been compared with measurements.", "properties": {"density": {"bar": "met", "least_change_taken_as_resolved": "12%"}, "Young's modulus": {"bar": "missed, with an error in a change of 21% (23% among films), against a bar of 11% and 64% for predicting no change", "least_change_taken_as_resolved": "26%"}, "refractive index": {"bar": "missed, with an error in a change of 4.1% among films, against a bar of 3.5% and 19% for predicting no change", "least_change_taken_as_resolved": "7%"}, "dielectric constant κ": {"bar": "missed, with an error in a change of 37% (45% among films), against a bar of 15% and 90% for predicting no change", "least_change_taken_as_resolved": "57%"}, "mean bond length": {"bar": "missed, with an error in a change of 2.7% among films, against a bar of 2% and 22% for predicting no change", "least_change_taken_as_resolved": "4%"}, "mean coordination number": {"bar": "missed, with an error in a change of 13% (15% among films), against a bar of 10% and 69% for predicting no change", "least_change_taken_as_resolved": "17%"}}}, "atoms_in_the_cell": {"O": 58, "Sn": 17, "Zn": 24}, "density_g_per_cm3": 6.147, "youngs_modulus_gpa": 116.837, "mean_coordination": 4.902, "mean_bond_length_angstrom": 2.025, "formation_energy_ev_per_atom": -1.675, "static_dielectric_constant": 13.694, "refractive_index": 2.139, "bulk_modulus_gpa": 106.566, "shear_modulus_gpa": 44.348, "electronic_dielectric_constant": 4.303, "hse06_gap_between_levels_at_gamma_ev": 2.116, "failures": [], "structure_from_the_learned_potential": {"cubic_cell_side_angstrom": 10.672, "positions_angstrom": {"O": [[8.6, 8.865, 4.458], [0.685, 10.067, 2.835], [6.261, 9.418, 2.816], [8.986, 8.283, 7.521], [9.012, 7.13, 10.102], [5.613, 0.905, 4.545], [7.934, 6.543, 1.95], [2.911, 5.388, 10.156], [0.616, 0.956, 5.275], [7.625, 4.982, 8.889], [9.873, 1.279, 0.116], [4.149, 5.568, 7.628], [5.874, 3.598, 3.43], [0.562, 8.879, 5.814], [2.932, 0.437, 6.826], [2.012, 2.927, 8.303], [3.76, 8.39, 6.385], [4.166, 3.056, 6.193], [3.573, 8.046, 9.42], [7.965, 3.701, 0.934], [0.992, 7.705, 0.673], [6.661, 6.504, 4.711], [7.642, 2.031, 8.368], [6.09, 6.667, 10.029], [2.762, 4.646, 2.048], [6.86, 1.197, 0.278], [10.437, 5.338, 0.989], [10.598, 6.999, 3.253], [8.178, 0.767, 2.69], [4.395, 2.053, 1.353], [1.086, 8.901, 8.297], [10.532, 0.868, 8.017], [6.484, 7.401, 7.564], [0.947, 3.887, 4.369], [9.079, 4.214, 3.868], [0.596, 5.98, 8.492], [3.382, 9.888, 4.223], [10.469, 2.206, 2.722], [6.268, 9.201, 10.426], [5.469, 0.887, 7.203], [1.837, 2.723, 0.419], [9.297, 6.352, 5.988], [6.898, 3.98, 6.207], [5.364, 4.622, 1.001], [9.907, 3.606, 6.367], [9.872, 3.44, 9.215], [2.777, 2.133, 3.676], [9.087, 9.272, 1.296], [3.844, 5.403, 4.628], [3.513, 9.374, 0.999], [7.624, 10.07, 8.52], [1.65, 0.22, 10.319], [4.758, 3.263, 9.251], [6.425, 9.388, 5.703], [4.781, 7.217, 2.193], [4.198, 0.622, 9.382], [8.392, 1.206, 5.509], [1.308, 6.307, 5.849]], "Sn": [[1.058, 10.457, 6.887], [8.422, 3.754, 7.615], [1.918, 8.948, 10.132], [0.119, 7.388, 7.194], [9.973, 0.365, 1.841], [10.021, 2.419, 4.772], [10.521, 5.527, 4.649], [4.809, 7.874, 0.295], [4.537, 10.164, 5.851], [3.672, 3.741, 0.322], [6.181, 0.574, 9.184], [9.707, 7.315, 1.37], [7.375, 10.489, 4.256], [0.67, 1.997, 9.572], [7.701, 7.721, 5.951], [7.582, 8.089, 9.109], [3.769, 2.044, 7.901]], "Zn": [[3.397, 0.663, 0.499], [5.103, 4.922, 6.056], [6.697, 7.499, 3.019], [2.307, 5.043, 8.349], [2.786, 3.686, 4.955], [1.69, 5.853, 0.909], [4.268, 9.097, 2.815], [4.626, 2.07, 3.338], [8.364, 2.391, 10.258], [9.525, 3.907, 1.965], [4.532, 7.455, 7.833], [9.907, 5.345, 9.719], [6.139, 2.25, 5.866], [8.686, 0.571, 7.419], [1.929, 0.438, 3.888], [7.15, 5.438, 0.529], [5.639, 5.01, 8.876], [3.046, 6.963, 5.385], [6.32, 2.856, 1.535], [7.243, 4.672, 4.28], [1.612, 3.083, 2.417], [10.514, 8.797, 4.043], [7.223, 10.161, 1.247], [4.557, 5.207, 2.792]]}}, "structure_relaxed_by_dft": {"cubic_cell_side_angstrom": 10.684, "positions_angstrom": {"O": [[8.614, 8.873, 4.473], [0.694, 10.082, 2.829], [6.267, 9.43, 2.822], [8.999, 8.289, 7.539], [9.028, 7.143, 10.116], [5.619, 0.898, 4.544], [7.937, 6.557, 1.956], [2.927, 5.404, 10.165], [0.607, 0.953, 5.28], [7.637, 5.004, 8.887], [9.885, 1.27, 0.109], [4.155, 5.582, 7.627], [5.888, 3.581, 3.433], [0.549, 8.891, 5.828], [2.936, 0.438, 6.833], [2.018, 2.923, 8.316], [3.762, 8.407, 6.398], [4.165, 3.066, 6.204], [3.573, 8.05, 9.434], [7.985, 3.707, 0.935], [0.991, 7.718, 0.677], [6.671, 6.508, 4.724], [7.652, 2.034, 8.387], [6.099, 6.668, 10.042], [2.762, 4.657, 2.05], [6.869, 1.197, 0.285], [10.449, 5.349, 0.991], [10.595, 7.004, 3.26], [8.194, 0.763, 2.699], [4.392, 2.057, 1.355], [1.102, 8.908, 8.307], [10.545, 0.857, 8.035], [6.494, 7.413, 7.579], [0.945, 3.893, 4.384], [9.085, 4.216, 3.873], [0.6, 5.984, 8.502], [3.386, 9.909, 4.232], [10.478, 2.205, 2.722], [6.267, 9.202, 10.439], [5.479, 0.896, 7.201], [1.826, 2.749, 0.415], [9.302, 6.351, 6.003], [6.908, 3.98, 6.206], [5.371, 4.619, 1.009], [9.913, 3.601, 6.373], [9.886, 3.439, 9.22], [2.774, 2.144, 3.68], [9.101, 9.281, 1.296], [3.858, 5.412, 4.635], [3.516, 9.382, 0.998], [7.628, 10.081, 8.529], [1.662, 0.231, 10.324], [4.763, 3.268, 9.262], [6.429, 9.389, 5.708], [4.781, 7.224, 2.202], [4.213, 0.617, 9.387], [8.406, 1.197, 5.51], [1.304, 6.325, 5.853]], "Sn": [[1.062, 10.469, 6.894], [8.426, 3.759, 7.622], [1.922, 8.964, 10.147], [0.12, 7.397, 7.209], [9.986, 0.365, 1.837], [10.029, 2.42, 4.774], [10.529, 5.534, 4.659], [4.813, 7.873, 0.296], [4.546, 10.176, 5.86], [3.673, 3.749, 0.325], [6.198, 0.593, 9.189], [9.716, 7.321, 1.374], [7.384, 10.496, 4.263], [0.672, 1.999, 9.583], [7.71, 7.732, 5.964], [7.594, 8.099, 9.127], [3.777, 2.046, 7.907]], "Zn": [[3.419, 0.655, 0.501], [5.121, 4.935, 6.062], [6.694, 7.508, 3.031], [2.32, 5.053, 8.355], [2.791, 3.699, 4.958], [1.691, 5.867, 0.907], [4.262, 9.104, 2.821], [4.622, 2.055, 3.337], [8.382, 2.399, 10.27], [9.543, 3.915, 1.97], [4.541, 7.473, 7.846], [9.914, 5.347, 9.729], [6.127, 2.268, 5.841], [8.701, 0.567, 7.424], [1.931, 0.447, 3.89], [7.155, 5.44, 0.54], [5.641, 5.023, 8.889], [3.059, 6.963, 5.405], [6.336, 2.849, 1.532], [7.249, 4.674, 4.271], [1.61, 3.092, 2.417], [10.54, 8.813, 4.046], [7.23, 10.166, 1.247], [4.556, 5.221, 2.797]]}}, "run_times": ["r²SCAN response to a field in our DFT code, 4 runs (99 to 101 atoms): 26 to 32 s each on one H100."]}